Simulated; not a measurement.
{"formula": "Ca6Pd5Pt", "space_group": "Cmmm", "property": "optical response and colour of a metal", "method": {"name": "r²SCAN", "program": "dft", "known_error": "In our tests on 21 metals, its reflectance near 633 nm missed the measured one by 4 percentage points in the median, but by 19 to 28 in copper, TiN and AuAl₂, and in an earlier test by 38 in VN."}, "notes": ["The spectrum is that of independent particles, without local fields or spin–orbit coupling. The free electrons' damping isn't calculated, but taken as 0.1 eV. The transitions between bands are smeared by 0.1 eV, and their lifetimes, which would smooth peaks and dips, are left out.", "A reflectance is a flat surface's at normal incidence, and the colour is that of its mirror reflection in daylight. They and ε are means over polarisations. The film is free-standing and has that mean ε, and the sunlight is AM1.5G. The sphere is far smaller than the wavelength, and a value for a range is a mean over photon energy.", "The lowest plasmon is taken as the first energy at which ε₁ rises through zero with an ε₂ under 2, or under 5 if that zero is sharp. The strongest peak of energy loss can lie far higher. Over 8 eV ε₁ often grazes zero, so the plasmon can be many eV wide, and another zero could have counted. Its energy hasn't been tested against measurement."], "structure": {"cell": {"a": 4.948, "b": 14.852, "c": 6.98}, "sites": [["Ca", "4k", 0, 0, 0.2541], ["Ca", "8n", 0, 0.3351, 0.2514], ["Pd", "2b", 0.5, 0, 0], ["Pd", "4i", 0, 0.1671, 0], ["Pd", "4j", 0, 0.1699, 0.5], ["Pt", "2c", 0.5, 0, 0.5]], "relaxed_in": "r²SCAN", "starting_structure": "a calculated one from the Alexandria database"}, "values": {"unscreened_plasma_energy_of_free_electrons_eV": 3.86, "polarisation_of_plasmon_and_onset": "none, as they are those of the mean ε", "lowest_plasmon_eV": 9.9, "interband_onset_eV": null, "reflectance_percent": {"450 nm": 49, "550 nm": 67, "633 nm": 73, "650 nm": 74}, "permittivity_at_633_nm": {"ε1": -12, "ε2": 8.8}, "interband_ε2": {"0.5 eV": 43, "0.75 eV": 45, "1 eV": 62, "1.25 eV": 34, "1.5 eV": 18, "2 eV": 8.2, "3 eV": 5.4, "5 eV": 3.4}, "plasmonic_quality_−ε1/ε2_at_633_nm": 1.3, "colour_CIELAB": {"L*": 85, "a*": 0, "b*": 16, "C*": 16}, "sunlight_absorbed_by_an_opaque_piece_percent": 31, "daylight_through_a_10_nm_film_percent": 46, "width_of_hyperbolic_range_eV": 0.0, "absorption_of_a_small_sphere_in_water_um2_per_um3": {"400 to 700 nm": 37, "700 to 1350 nm": 3.8}, "mean_interband_ε2_from_800_to_2500_nm": 41}, "ground_state": {"method": "r²SCAN", "program": "dft", "energy_above_hull_meV_per_atom": 14, "magnetic_order": "none"}, "notes_on_the_results": {"notes": ["The free electrons' plasma energy is 3.86 eV (3.9 along a, 3.8 along b and 3.9 along c). The mean ε₁ first rises through zero at 0.78 eV, but with an ε₂ of 50 that is too damped to count as a plasmon. The lowest zero that is sharp, or has little loss, is the plasmon at 9.90 eV.", "Up to 8 eV, the mean ε₂ of the transitions between bands has local peaks of 62 at 1.0 eV and 5.9 at 6.2 eV. It is already over 1 at 0.3 eV, the lowest energy that is looked at, so no onset is given. A clear window, in which it stays under 1 just above the plasmon, is looked for only where the plasmon lies under 5 eV.", "Between 0.5 and 5 eV, a small sphere of it in water absorbs with its most prominent peak at 3.28 eV, where its cross-section for each volume is 77 μm² per μm³ and ε is −2.1 + 4.0i. The sphere's plasmon needs ε₁ near −3.5 and a small ε₂.", "From 0.76 eV to 0.92 eV, ε₁ is negative for one polarisation and positive for another. But to count as hyperbolic it has to be larger in size than ε₂ in both, and no such range is 0.05 eV wide. Within that stretch it comes nearest at 0.89 eV, where ε is 3.2 + 59i along a, 2.6 + 60i along b and −2.7 + 56i along c."]}, "run_times": {"this_property": ["r²SCAN single point with independent-particle optics (12 atoms, 216 k-points, 108-point k-mesh for the optics, 219 bands, k·p interpolation between the k-points): 3.2 min on 4 vCPUs (AMD EPYC)."]}}